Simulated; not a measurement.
{"formula": "CoGaAlS4", "space_group": "P4_122", "property": "orbital make-up of the electronic states", "method": {"name": "r²SCAN, with Löwdin's projections of the states", "program": "our DFT code", "known_error": "In our tests on 61 crystals, our DFT code and VASP agreed within 0.05 eV on a centre and 1 point on a share nine times in ten, but another choice of orbitals often changes a share by 10 to 60% of itself, and typically moves a centre by 0.1 eV, or by 0.3 for an early metal's d and 0.7 for a metal's p."}, "notes": ["Our DFT code projects the states on free atoms' orbitals, made orthogonal by Löwdin's method, and our own script averages over energy, so counts and shares are approximate.", "A shell's centre is the mean energy of the middle 80% of its filled states, over all its element's atoms, and its marks are the means around their 10% and 90% points. Its count includes its share of the bonds, so a formally empty shell has one too.", "The shares of the highest filled and the lowest empty state are means over any states that are degenerate with them. Those within 0.3 eV can differ, since a flatter band nearby can outweigh that state.", "The rest of the states lies in shells that aren't named, such as most elements' outer s, or in no orbital, as between the atoms. Most metals' empty p shells aren't projected on, so their neighbours' counts and shares take in part of that weight.", "The remaining notes are on the crystal's structure and ground state.", "r²SCAN can choose the wrong magnetic order, or give one to a crystal that really has none."], "caution": "The crystal's structure or ground state is in some doubt; see the notes after the results.", "values": {"filled_shells": {"Co 3d": {"electrons_per_atom": 7.4, "centre_eV": -2.31, "lower_mark_eV": -4.5, "upper_mark_eV": -0.3}, "Ga 4s": {"electrons_per_atom": 1.0, "centre_eV": -8.08, "lower_mark_eV": -13.8, "upper_mark_eV": -3.9}, "Ga 4p": {"electrons_per_atom": 1.6, "centre_eV": null, "lower_mark_eV": null, "upper_mark_eV": -2.1}, "Al 3p": {"electrons_per_atom": 1.7, "centre_eV": null, "lower_mark_eV": null, "upper_mark_eV": -2.4}, "S 3p": {"electrons_per_atom": 4.7, "centre_eV": -3.27, "lower_mark_eV": -6.1, "upper_mark_eV": -1.0}}, "shares_within_0.3_eV_of_the_valence_band_top_percent": {"S 3p": 55, "Co 3d": 38, "Ga 4p": 1, "Al 3p": 1, "Ga 4s": 1, "the rest": 4}, "shares_within_0.3_eV_of_the_conduction_band_bottom_percent": {"Co 3d": 88, "S 3p": 7, "Ga 4s": 1, "the rest": 4}, "shares_of_the_highest_filled_state_percent": {"S 3p": 49, "Co 3d": 46, "Ga 4p": 1, "Al 3p": 1, "the rest": 3}, "shares_of_the_lowest_empty_state_percent": {"Co 3d": 91, "S 3p": 3, "Ga 4s": 1, "the rest": 4}}, "structure": {"cell": {"a": 7.082, "c": 9.965}, "sites": [["Co", "4a", 0, 0.2443, 0], ["Ga", "4c", 0.2531, 0.2531, 0.375], ["Al", "4b", 0.5, 0.244, 0], ["S", "8d", 0.0138, 0.2531, 0.7565], ["S", "8d", 0.2529, 0.479, 0.9909]], "relaxed_in": "r²SCAN", "starting_structure": "a calculated one from the Open Quantum Materials Database"}, "ground_state": {"method": "r²SCAN", "program": "our DFT code", "energy_above_hull_meV_per_atom": 45, "magnetic_order": "antiferromagnetic"}, "notes_on_the_results": {"notes": ["Part of Ga 4p lies far down, among the s bands, which pull its lower mark down to −13.5 eV, and can pull its centre too, which comes out at −6.59 eV, so neither is given as a value.", "Part of Al 3p lies far down, among the s bands, which pull its lower mark down to −13.8 eV, and can pull its centre too, which comes out at −7.64 eV, so neither is given as a value.", "Energies are from the valence-band top, and states are counted down to −12 eV, or −17 for Ga 4s, Ga 4p, Al 3p and S 3p. A shell may have gaps between its marks, so its centre is a mean and needn't be a level. Weight in a distant band can pull a mark far out, and the centre too.", "The remaining notes are on the crystal's structure and ground state.", "Without a U, the gap in r²SCAN of a compound with moments on an open d shell can be several times too narrow."]}, "run_times": {"this_property": ["Our DFT code, r²SCAN single point with density of states (56 atoms, 3×3×3 k-mesh, 6×6×6 k-mesh for the density of states, spin-polarised): 13 min on 16 vCPUs (AMD EPYC)."]}}